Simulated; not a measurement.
{"material": "amorphous SiO₂/largely crystalline HfO₂ with an oxide layer of 75% Pr and 25% Sc", "family": "dipole layers between amorphous silica and largely crystalline hafnia", "design": {"dopant": "Pr", "codopant": "Sc", "share": 25}, "added_cations_1e14_per_cm2": {"Pr": 5.44, "Sc": 1.81}, "method": "Learned potentials made this structure. NEP89 quenched the two films, and PET-MAD relaxed them, and then, with every mass set to 25 u, melted the middle of the stack at 5000 K, held it at 3200 K for 4.5 ps, cooled it to 1400 K in 9 ps and then to 100 K, and relaxed it. r²SCAN in our DFT code at 500 eV (PAW, Γ point, dipole correction) then relaxed it for up to 12 steps, towards 0.12 eV/Å. Atoms tagged 0 stayed where the potentials put them, and those tagged 2 moved as one body. The undoped stacks' and crystalline oxides' values were calculated beforehand in our DFT code, with the same PAW files. A threshold shift is the vacuum step of a blank, which is the same stack with a layer of HfO₂, less this stack's. The learned potential is poor for open 4f shells, so it melted La in place of Pr, and only the DFT relaxation tells the two apart. There Pr is trivalent, with its 4f electrons held in the core, so their levels are left out of the gap.", "check_against_measurements": "This method missed its check: for six elements, differences between mean shifts were 0.32 V off, where 0.25 was allowed and predicting no change gives 0.44. That supports a large change's direction, and not its size. The other quantities are unchecked. No measured shift was compared for Pr. Measured with Sc alone, in other stacks: −0.05 V for a whole film of its oxide, with fixed charge taken out (Adachi et al., ECS Transactions 11(4), 157, 2007).", "limits": "There is no silicon channel, gate metal or fixed charge, and the layer was put at the interface by hand. The potentials have no explicit long-range electrostatics. PET-MAD's energies favour large dipoles more than r²SCAN's do, so it probably exaggerates differences between layers. The slab's free faces can set its gap. The melt's height is fixed by an assumed volume for each oxide, which the added thickness mostly repeats.", "note": "This is one small glass. Its step scatters from glass to glass by 0.6 to 1.2 V, depending on the layer, so only the mean of many is a prediction. A state's shares are as our DFT code divides it among the atoms, and another division would give other shares.", "caution": "Some of these results are doubtful; see the notes after them.", "zero_of_the_shifts": "The blank only adds HfO₂ to HfO₂, which should shift nothing, yet its vacuum step lies 0.26 ± 0.05 V from that of the stack with no layer, for an unknown cause. So the zero of these shifts is unsure by about that much, and those from the blank were mostly more negative than the measured ones.", "threshold_shift_of_all_cells_V": {"mean": -0.651, "standard_error": 0.072, "cells": 128, "mean_from_the_stack_with_no_layer": -0.387}, "r2SCAN": {"vacuum_step_hafnia_less_silica_eV": 0.113, "slab_gap_eV": 3.981, "highest_filled_state_shares": {"Si": 0.0, "O": 0.96, "Hf": 0.03, "Sc": 0.0, "Pr": 0.01}, "lowest_empty_state_shares": {"Si": 0.19, "O": 0.72, "Hf": 0.01, "Sc": 0.03, "Pr": 0.05}, "threshold_shift_V": -1.891, "largest_force_left_eV_per_angstrom": 0.186, "dopants": {"Pr": {"effective_coordination_number": 5.65, "oxygen_bond_angstrom": 2.414, "share_of_its_oxygens_on_Si": 0.37, "share_of_its_oxygens_on_Hf": 0.63}, "Sc": {"effective_coordination_number": 4.2, "oxygen_bond_angstrom": 2.031, "share_of_its_oxygens_on_Si": 0.67, "share_of_its_oxygens_on_Hf": 0.33}}, "Si_O_Si_bridges": 41, "oxygens_on_one_Si": 14, "O_O_bonds": 0}, "structure_from_the_learned_potentials": {"cell_angstrom": [10.5, 10.5, 29.0], "elements": "Si O O Si O O O O O O O O O O Si O O O O Si O Si O Si O O O Si O O Si O Si Si O O O O O Si O O Si Si Si Si Si O O O O O O Si Si O O O Si Si Si Si O O O O O O Si Si O O O O O Hf O O Hf Hf O O O Hf Hf O Hf O Hf O O Hf O O O O O O O O O O Hf Hf O Hf O Hf Hf Hf O O Hf O O O O O O O O Hf O O O O O O Hf O O Hf O Hf Hf O Hf O Hf Hf Hf O O O O Sc Pr O O Pr O O O O Pr O Pr O Sc Pr O Pr O O", "tags": "01100000110010110111111101010010011001101110101111100110110000110000011012222112121222122211122222122121112111112111221112112121122211112221212211111111111111111111", "positions_angstrom": [[5.218, 5.362, 7.862], [1.423, 7.97, 12.455], [8.9, 3.382, 9.175], [4.324, 3.213, 5.973], [1.137, 1.319, 5.788], [6.629, 0.207, 5.991], [0.399, 10.289, 7.943], [4.559, 6.758, 7.302], [3.02, 4.461, 9.869], [1.162, 7.049, 18.048], [2.836, 3.386, 5.331], [2.194, 7.564, 6.518], [0.846, 8.544, 9.988], [7.838, 1.337, 8.108], [1.91, 3.449, 9.208], [9.071, 5.919, 9.975], [4.456, 1.588, 6.101], [8.941, 9.251, 9.481], [5.314, 8.503, 12.723], [3.6, 8.909, 15.794], [5.317, 5.483, 9.475], [4.49, 9.742, 9.281], [3.815, 0.228, 10.329], [6.527, 3.306, 11.574], [0.028, 6.51, 5.37], [0.137, 3.132, 13.87], [10.154, 7.907, 7.524], [0.862, 9.131, 11.547], [5.563, 3.87, 5.096], [4.366, 4.037, 7.395], [1.194, 3.86, 14.844], [4.326, 9.26, 6.15], [7.028, 4.199, 5.798], [9.617, 4.784, 8.959], [9.798, 9.516, 11.97], [3.38, 8.829, 8.514], [7.637, 2.713, 6.007], [5.513, 8.719, 10.019], [5.042, 3.918, 11.588], [1.472, 2.885, 6.067], [1.583, 0.05, 11.619], [9.455, 6.088, 12.575], [6.263, 8.449, 11.438], [0.607, 7.782, 6.2], [4.306, 5.057, 10.707], [0.201, 0.11, 6.321], [8.696, 10.039, 10.883], [7.614, 4.503, 11.656], [2.424, 3.022, 15.5], [6.885, 2.298, 12.768], [7.275, 9.748, 11.597], [1.792, 2.91, 7.659], [9.182, 0.542, 6.01], [8.318, 5.948, 11.456], [8.049, 2.072, 9.494], [9.522, 5.233, 7.42], [6.652, 2.519, 10.15], [1.96, 2.161, 10.173], [10.381, 8.952, 8.756], [7.81, 1.194, 6.506], [5.103, 0.162, 6.543], [3.623, 8.076, 7.089], [0.646, 4.48, 9.478], [8.835, 1.13, 10.578], [5.194, 0.178, 8.15], [0.514, 9.245, 5.486], [6.644, 5.122, 7.093], [0.252, 3.848, 5.594], [9.777, 5.136, 5.832], [2.726, 1.098, 11.168], [3.763, 6.141, 11.773], [8.309, 4.967, 5.111], [0.368, 4.716, 16.005], [5.43, 8.524, 22.079], [5.432, 5.805, 21.894], [1.934, 7.059, 23.476], [1.933, 5.806, 21.894], [3.052, 7.05, 19.717], [2.056, 5.232, 19.102], [5.428, 1.804, 23.468], [6.651, 1.906, 19.627], [3.679, 0.511, 23.832], [3.673, 9.578, 20.269], [7.18, 9.641, 22.365], [0.181, 4.396, 22.382], [1.928, 3.279, 22.086], [5.454, 0.115, 19.599], [7.177, 2.951, 23.902], [8.927, 1.804, 23.47], [8.93, 3.282, 22.089], [2.758, 7.711, 15.0], [5.39, 3.603, 19.557], [8.892, 0.557, 18.518], [7.18, 8.205, 23.898], [1.924, 0.555, 21.881], [8.934, 5.81, 21.9], [8.927, 0.557, 21.881], [1.932, 8.526, 22.078], [0.208, 5.04, 19.945], [0.178, 2.95, 23.904], [5.429, 0.553, 21.88], [5.004, 5.518, 14.866], [3.68, 4.394, 22.375], [1.975, 1.855, 20.022], [0.122, 2.191, 20.495], [4.967, 7.088, 20.123], [3.682, 8.207, 23.897], [4.202, 4.097, 15.912], [1.512, 6.524, 16.155], [8.777, 1.879, 19.921], [1.944, 5.178, 14.136], [4.101, 1.819, 19.706], [5.431, 7.057, 23.477], [5.456, 0.471, 17.635], [8.161, 7.173, 19.437], [3.674, 4.494, 20.292], [7.177, 0.509, 23.837], [3.684, 5.762, 23.849], [7.278, 9.826, 20.294], [1.831, 0.359, 18.747], [2.033, 3.255, 18.62], [3.681, 9.642, 22.361], [5.558, 5.752, 18.872], [3.439, 10.38, 15.154], [7.181, 5.762, 23.855], [5.207, 3.468, 17.573], [8.931, 8.528, 22.087], [0.179, 9.088, 19.998], [8.798, 9.047, 19.156], [5.431, 3.278, 22.083], [0.188, 5.763, 23.858], [1.927, 1.804, 23.469], [8.419, 5.655, 17.341], [8.928, 5.54, 15.496], [8.785, 5.263, 19.355], [5.596, 8.5, 18.936], [0.182, 9.644, 22.363], [0.176, 0.509, 23.838], [8.933, 7.061, 23.483], [2.033, 8.795, 19.138], [7.18, 4.396, 22.38], [2.933, 5.318, 17.093], [3.678, 2.951, 23.898], [0.185, 8.207, 23.896], [8.714, 3.307, 18.543], [4.395, 7.023, 13.802], [1.232, 5.811, 12.013], [5.092, 8.357, 15.495], [7.659, 7.004, 15.017], [8.836, 8.926, 14.982], [8.199, 0.839, 14.942], [8.097, 3.712, 15.211], [10.306, 7.19, 15.346], [7.186, 7.113, 11.401], [5.103, 0.784, 13.685], [5.058, 2.329, 15.309], [3.329, 1.265, 17.118], [3.484, 1.686, 12.424], [8.656, 2.428, 13.902], [7.253, 1.966, 16.969], [8.347, 8.805, 17.18], [6.499, 7.224, 17.17], [2.998, 8.995, 17.296], [7.19, 4.394, 20.337]]}, "structure_after_r2SCAN": {"cell_angstrom": [10.5, 10.5, 29.0], "elements": "Si O O Si O O O O O O O O O O Si O O O O Si O Si O Si O O O Si O O Si O Si Si O O O O O Si O O Si Si Si Si Si O O O O O O Si Si O O O Si Si Si Si O O O O O O Si Si O O O O O Hf O O Hf Hf O O O Hf Hf O Hf O Hf O O Hf O O O O O O O O O O Hf Hf O Hf O Hf Hf Hf O O Hf O O O O O O O O Hf O O O O O O Hf O O Hf O Hf Hf O Hf O Hf Hf Hf O O O O Sc Pr O O Pr O O O O Pr O Pr O Sc Pr O Pr O O", "tags": "01100000110010110111111101010010011001101110101111100110110000110000011012222112121222122211122222122121112111112111221112112121122211112221212211111111111111111111", "positions_angstrom": [[5.218, 5.362, 7.862], [1.299, 8.004, 12.425], [8.727, 3.445, 9.134], [4.324, 3.213, 5.973], [1.137, 1.319, 5.788], [6.629, 0.207, 5.991], [0.399, 10.289, 7.943], [4.559, 6.758, 7.302], [2.924, 4.596, 9.747], [0.607, 6.87, 17.846], [2.836, 3.386, 5.331], [2.194, 7.564, 6.518], [0.817, 8.504, 9.976], [7.838, 1.337, 8.108], [1.898, 3.451, 9.195], [9.081, 5.894, 10.019], [4.456, 1.588, 6.101], [8.936, 9.314, 9.435], [5.266, 8.561, 12.577], [3.233, 8.769, 15.471], [5.311, 5.487, 9.461], [4.508, 9.724, 9.269], [3.862, 0.174, 10.354], [6.294, 3.263, 11.464], [0.028, 6.51, 5.37], [-0.145, 2.847, 13.642], [10.154, 7.907, 7.524], [0.819, 9.177, 11.517], [5.563, 3.87, 5.096], [4.366, 4.037, 7.395], [0.936, 3.739, 14.433], [4.326, 9.26, 6.15], [7.028, 4.199, 5.798], [9.562, 4.769, 8.96], [9.764, 9.609, 11.911], [3.38, 8.829, 8.514], [7.637, 2.713, 6.007], [5.572, 8.677, 9.899], [4.831, 3.916, 11.503], [1.472, 2.885, 6.067], [1.548, 0.082, 11.491], [9.308, 5.867, 12.616], [6.265, 8.44, 11.348], [0.607, 7.782, 6.2], [4.214, 5.116, 10.63], [0.201, 0.11, 6.321], [8.661, 10.104, 10.828], [7.404, 4.459, 11.543], [2.098, 2.934, 15.242], [6.628, 2.179, 12.576], [7.264, 9.736, 11.53], [1.792, 2.91, 7.659], [9.182, 0.542, 6.01], [8.213, 5.853, 11.45], [7.916, 2.117, 9.471], [9.522, 5.233, 7.42], [6.462, 2.539, 10.0], [2.087, 2.181, 10.132], [10.381, 8.952, 8.756], [7.81, 1.194, 6.506], [5.103, 0.162, 6.543], [3.623, 8.076, 7.089], [0.561, 4.375, 9.484], [8.714, 1.209, 10.575], [5.194, 0.178, 8.15], [0.514, 9.245, 5.486], [6.644, 5.122, 7.093], [0.252, 3.848, 5.594], [9.777, 5.136, 5.832], [2.766, 1.084, 11.15], [3.693, 6.247, 11.633], [8.309, 4.967, 5.111], [0.156, 4.802, 15.442], [4.932, 8.418, 21.632], [4.933, 5.698, 21.447], [1.435, 6.953, 23.029], [1.434, 5.699, 21.447], [2.636, 6.929, 19.334], [1.57, 5.094, 18.777], [4.93, 1.698, 23.021], [6.164, 1.795, 19.206], [3.18, 0.404, 23.385], [3.183, 9.487, 19.822], [6.681, 9.535, 21.918], [-0.318, 4.29, 21.935], [1.429, 3.173, 21.639], [4.966, -0.008, 19.136], [6.678, 2.845, 23.455], [8.428, 1.698, 23.023], [8.431, 3.176, 21.642], [2.612, 7.486, 14.604], [4.912, 3.481, 19.192], [8.384, 0.458, 18.144], [6.68, 8.099, 23.451], [1.425, 0.449, 21.434], [8.435, 5.704, 21.453], [8.428, 0.451, 21.434], [1.433, 8.42, 21.631], [-0.296, 4.854, 19.619], [-0.321, 2.844, 23.456], [4.93, 0.447, 21.433], [4.861, 5.547, 14.82], [3.181, 4.288, 21.928], [1.469, 1.656, 19.573], [-0.358, 2.033, 20.081], [4.564, 6.965, 19.639], [3.183, 8.101, 23.45], [3.845, 4.065, 15.572], [1.234, 6.631, 15.977], [8.289, 1.79, 19.534], [1.843, 4.791, 13.539], [3.599, 1.69, 19.262], [4.932, 6.951, 23.03], [5.005, 0.377, 17.19], [7.609, 7.071, 19.016], [3.204, 4.374, 19.868], [6.678, 0.403, 23.39], [3.185, 5.656, 23.402], [6.758, 9.7, 19.86], [1.395, 0.188, 18.235], [1.525, 3.128, 18.239], [3.182, 9.536, 21.914], [5.13, 5.61, 18.404], [3.024, 10.26, 14.912], [6.682, 5.656, 23.408], [4.661, 3.314, 17.243], [8.432, 8.422, 21.64], [-0.3, 9.022, 19.63], [8.314, 8.949, 18.792], [4.932, 3.172, 21.636], [-0.31, 5.657, 23.411], [1.428, 1.698, 23.022], [8.152, 5.611, 16.912], [8.698, 5.543, 15.033], [8.33, 5.167, 18.932], [5.094, 8.392, 18.437], [-0.317, 9.538, 21.916], [-0.323, 0.403, 23.391], [8.434, 6.954, 23.036], [1.552, 8.647, 18.795], [6.681, 4.29, 21.933], [2.518, 5.253, 16.778], [3.179, 2.845, 23.451], [-0.314, 8.1, 23.449], [8.235, 3.226, 18.136], [4.384, 7.009, 13.636], [1.148, 5.893, 11.75], [4.808, 8.409, 15.254], [7.353, 6.969, 14.552], [8.502, 8.915, 14.686], [7.653, 0.73, 14.681], [7.86, 3.695, 14.867], [10.057, 7.284, 15.104], [7.167, 7.093, 11.354], [5.031, 0.582, 13.688], [4.808, 2.361, 15.013], [2.905, 1.306, 16.759], [3.49, 1.633, 12.42], [8.383, 2.308, 13.688], [6.788, 1.951, 16.649], [7.941, 8.702, 16.833], [6.191, 7.058, 16.77], [2.369, 8.513, 16.838], [6.721, 4.289, 19.903]]}, "notes_on_the_results": {"known_limit": "Where our DFT code holds a lanthanide's 4f shell in the core, it uses pslibrary's PAW files with an added f projector. That projector was set by agreement with VASP, so a repeat in VASP isn't wholly independent. "}, "run_times": ["melt and quench of 2 cells with the learned potential PET-MAD, 64 runs (164 atoms): 2,229 to 6,141 s each on 4 vCPUs (AMD EPYC, Intel Xeon).", "r²SCAN relaxation in our DFT code, 128 runs (164 atoms): 141 to 1,591 s each on 16 vCPUs (AMD EPYC, Intel Xeon).", "HSE06 single point in our DFT code, 4 runs (164 atoms): 401 to 1,098 s each on 16 vCPUs (AMD EPYC, Intel Xeon)."]}